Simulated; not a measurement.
{"material": "amorphous Si₈₄C₁₆ at 2.512 g/cm³", "nominal_atomic_percent": {"C": 16.0, "Si": 84.0}, "how_its_cells_were_made": "Learned potentials (NEPs) cooled 6 melts of about 100 atoms (starting temperature 2600 to 3400 K) at 6.3 to 110 K/ps, at the stated density. Of several coolings of each, the amorphous one of lowest energy was annealed by the learned potential PET-MAD. The amorphous ones were 1 from NEP89 and 5 from the NEP fitted to PBEsol. VASP, in r²SCAN+rVV10 without spin, then relaxed each glass's atoms at 0 K. Springs hindered gas molecules from forming while it was hot. The density is an input. So fast a quench leaves far more dangling bonds than a real film has, and the composition may really crystallise or unmix.", "cell": "Number 5 of 6. One cell's values scatter about the glass's.", "atoms_in_the_cell": {"C": 16, "Si": 84}, "structure": {"method": "A learned potential's quench, last relaxed in r²SCAN+rVV10 by our DFT code.", "cubic_cell_side_angstrom": 11.903, "positions_angstrom": {"C": [[9.52, 5.02, 10.79], [9.44, 5.56, 5.29], [11.25, 0.99, 7.91], [2.26, 5.53, 8.73], [10.48, 6.47, 7.99], [1.86, 2.93, 6.92], [11.6, 3.6, 8.97], [1.05, 5.8, 5.79], [0.71, 4.74, 11.5], [10.86, 3.58, 6.11], [2.44, 2.78, 10.04], [8.66, 3.94, 8.12], [6.5, 3.88, 10.07], [4.06, 5.33, 6.1], [11.33, 9.6, 7.95], [3.2, 8.27, 5.34]], "Si": [[0.25, 11.23, 5.28], [7.84, 4.27, 11.34], [8.23, 7.44, 1.67], [5.79, 10.86, 6.2], [8.41, 2.07, 8.67], [5.57, 6.0, 2.93], [1.24, 4.25, 9.85], [9.4, 1.55, 10.78], [7.47, 8.03, 11.22], [9.57, 6.7, 11.6], [9.9, 10.92, 1.51], [8.91, 7.64, 7.59], [7.16, 7.04, 9.02], [8.45, 11.54, 11.68], [9.49, 9.98, 8.04], [5.69, 10.99, 2.4], [9.53, 0.5, 7.22], [1.92, 10.58, 0.86], [7.77, 2.82, 1.32], [11.1, 5.51, 6.25], [11.9, 2.73, 7.32], [3.02, 9.41, 8.55], [5.55, 4.33, 6.74], [6.61, 5.98, 0.46], [1.53, 5.19, 4.04], [11.71, 9.54, 1.06], [2.84, 2.06, 8.31], [5.08, 4.7, 10.97], [2.88, 8.65, 3.48], [5.78, 9.32, 0.68], [5.07, 7.9, 8.29], [3.85, 6.15, 9.6], [7.03, 4.79, 8.54], [4.6, 7.18, 6.02], [10.74, 2.85, 4.35], [1.44, 1.24, 10.57], [10.19, 8.71, 4.46], [3.89, 4.88, 4.22], [0.99, 3.0, 3.51], [3.53, 9.99, 6.18], [7.05, 3.14, 5.24], [2.24, 11.69, 8.88], [6.16, 10.13, 8.63], [10.28, 5.94, 1.93], [5.15, 1.05, 11.24], [2.75, 2.47, 1.88], [6.26, 2.09, 9.47], [4.96, 2.24, 7.58], [10.15, 0.54, 4.8], [11.54, 7.92, 8.85], [3.03, 9.56, 10.97], [10.9, 4.44, 0.11], [1.77, 7.37, 8.38], [10.03, 2.47, 0.97], [2.26, 2.1, 5.24], [6.78, 9.93, 4.23], [6.74, 0.73, 1.01], [0.56, 6.53, 2.41], [7.11, 4.13, 3.13], [4.14, 2.52, 3.94], [4.32, 7.65, 1.66], [9.03, 10.6, 3.72], [0.4, 8.65, 3.17], [1.58, 7.61, 6.1], [2.34, 4.85, 6.93], [3.62, 2.92, 11.53], [1.12, 6.4, 0.16], [10.11, 4.8, 9.0], [2.43, 11.68, 4.86], [11.32, 1.78, 9.61], [3.18, 7.28, 11.56], [9.02, 3.95, 6.3], [11.2, 0.88, 2.15], [5.03, 10.68, 10.7], [3.34, 10.82, 2.81], [11.47, 7.96, 11.23], [1.32, 0.88, 0.95], [8.59, 7.18, 5.31], [11.7, 9.13, 6.13], [5.61, 1.28, 5.55], [9.32, 4.69, 3.62], [6.44, 7.55, 4.5], [8.18, 10.01, 9.96], [0.32, 11.32, 7.68]]}}, "density": {"method": "It's an input.", "g_per_cm3": 2.51}, "pressure": {"method": "The static pressure at that density, in r²SCAN+rVV10 by our DFT code.", "known_error": "It was within 1.5 GPa of VASP's in 19 films. It depends on the quench, and isn't a prediction of a deposited film's stress.", "gpa": -0.5}, "thermal_conductivity": {"method": "Calculated by the harmonic theory of Allen and Feldman, in r²SCAN+rVV10 without spin, by our plane-wave PAW DFT code. That relaxed the cell's atoms again at its volume, to 0.003 eV/Å, and found its force constants by perturbation theory, at 500 eV and the k-point (¼, ¼, ¼). They were interpolated to 4×4×4 wavevectors. The long-ranged forces of the Born charges are left out in this cell, where the filled and empty levels at that k-point, which may be a defect's, lie within 0.5 eV, and the levels there are smeared by 0.05 eV. A mode's diffusivity sums its couplings to the others by the heat flux, and we gave that sum's delta function a Gaussian's standard deviation of 1.2 meV, which is four spacings of the lower half of the modes. The modes have Bose–Einstein statistics, and the structure is frozen at every temperature. Anharmonicity, the long free paths of sound waves, any electrons' heat and a film's interfaces are left out.", "known_error": "It failed its check, and can read far too low. For 17 films of silicon nitride, silicon and carbon at room temperature, it gave a median 0.7 of the measured value, and 0.4 to 1.0 for eight in ten. It told them apart no better than one constant does. Hydrogenated silicon came out at a third of the measured value, and a bulk diamond-like carbon at under a tenth. Three carbon films read 0.8 to 1.5 at room temperature, and 0.4 to 0.9 at 100 K.", "cautions": ["Some of these results are doubtful; see the notes after them."], "at_300_k_w_per_m_k": 0.725, "along_x_y_and_z_at_300_k_w_per_m_k": [0.74, 0.738, 0.697], "by_temperature_w_per_m_k": {"100 K": 0.405, "150 K": 0.552, "200 K": 0.64, "250 K": 0.692, "300 K": 0.725, "400 K": 0.762, "500 K": 0.781, "600 K": 0.792}, "notes_on_the_results": {"cautions": ["In this cell, halving or doubling the Gaussian changes the value at 100 K by 15%."]}}, "run_times": ["r²SCAN+rVV10 relaxation, perturbation theory and Allen–Feldman sums in our DFT code (100 atoms): 657 s on 16 vCPUs (AMD EPYC)."]}